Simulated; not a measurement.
{"formula": "CeEuCr2O6", "space_group": "Imm2", "property": "a calculation that gave no result", "of": {"calculation": "small strains"}, "method": {"name": "small strains, for the crystal as relaxed in r²SCAN+U (U = 1 eV on Ce and 1 eV on Cr)", "program": "The DFT code for the ground state"}, "notes": ["The remaining notes are on the crystal's structure and ground state.", "r²SCAN can make the volume of a compound of divalent Eu 5% too small. It also binds trivalent Eu too weakly, by about 0.6 eV for each Eu atom beyond its usual error, in our test against measurement.", "r²SCAN+U can choose the wrong magnetic order, or give one to a crystal that really has none."], "caution": "The crystal's structure or ground state is in some doubt; see the notes after the results.", "structure": {"cell": {"a": 5.406, "b": 7.678, "c": 5.493}, "sites": [["Ce", "2a", 0, 0, 0], ["Eu", "2b", 0, 0.5, 0.0221], ["Cr", "4d", 0, 0.2507, 0.5109], ["O", "2a", 0, 0, 0.4178], ["O", "2b", 0, 0.5, 0.5951], ["O", "8e", 0.2476, 0.2004, 0.763]], "relaxed_in": "r²SCAN+U (U = 1 eV on Ce and 1 eV on Cr)", "starting_structure": "a calculated one, made by putting other elements into a structure from the Materials Project or the Crystallography Open Database and relaxing it with the learned potential PET-OMat"}, "ground_state": {"method": "r²SCAN+U", "program": "dft", "energy_above_hull_meV_per_atom": 7, "magnetic_order": "ferrimagnetic", "kind_of_order_is_decided_in_this_method": false}, "notes_on_the_results": {"notes": ["A strained cell's electrons did not reach self-consistency.", "The remaining notes are on the crystal's structure and ground state.", "Its Eu has a moment of about 6 μB, which marks it as trivalent, or nearly so. The real trivalent ion has no moment in its ground state, since its orbital moment, which is left out here, cancels its spin. r²SCAN+U also puts its one empty majority-spin 4f level at or just above the Fermi level, which closes any real gap or makes it far too narrow.", "The magnetic order is undecided, since the lowest states are too close to rank with confidence.", "r²SCAN puts europium's filled 4f states too high, which often closes a gap, and then makes its magnetic order unreliable. In that functional the crystal's electrons nearly fill whole bands, so the real one may well be a semiconductor."]}, "run_times": {"this_calculation": ["r²SCAN+U relaxation in a fixed cell for the elastic constants, with its SCF unconverged, 5 runs (10 atoms, 13×13×13 k-mesh, spin-polarised): 12 to 47 min each on 16 vCPUs, summing to 2.0 h.", "r²SCAN+U relaxation in a fixed cell for the elastic constants, 4 runs (10 atoms, 13×13×13 k-mesh, spin-polarised): from 30 min (6 steps) to 47 min (7 steps) on 16 vCPUs (Intel Xeon), summing to 2.6 h.", "Together these used 73 vCPU-hours."]}}